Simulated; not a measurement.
{"fragment": "SiH2I", "formula": "SiH2I", "covered_by": "C6H6*, 3 in the cell, or 1.7 a nm²", "abbreviations": {"C6H6": "benzene, C6H6"}, "face": "C54-TiSi₂(111)", "about": "Part of a network of reactions for the thermal atomic layer deposition of TiSi2 on itself. The slab was cut from the crystal at rev-vdW-DF2's lattice (a = 4.805, b = 8.267, c = 8.541 Å), and is 6.9 Å thick, with its lowest 42% of atoms held and Si outermost. In rev-vdW-DF2 it had the lowest surface energy of 26 endings of 9 low-index faces that aren't polar, each in its smallest cell, at chemical potentials midway between those of the film's equilibria with its two neighbouring solids. In rev-vdW-DF2's tests of this slab with Cl, CO and an adatom, a finer k-mesh than the energies' moved an energy of adsorption by up to 0.01 eV (1.1%), a wider cell (where the site was the same) by 0.006 eV (0.5%), and more held layers by 0.04 eV (3.5%), where the percentages are of those energies' mean size. The film is taken to be this form of the crystal, though it may grow in another, or be amorphous.", "method": "Plane-wave PAW DFT in our DFT code. rev-vdW-DF2 made the structures and vibrations, from starts that learned potentials proposed, and r²SCAN+rVV10, optB88-vdW and RPBE are single points on those structures. optB88-vdW is close kin to rev-vdW-DF2, so their agreement shows little. RPBE has no dispersion, so it binds large fragments too weakly, to the slab and to each other. A star marks what is adsorbed. Energies are electronic, with no zero-point energy unless they say so. PET-MAD ran with D3 dispersion. The slab is Ti32Si64, with its lowest 40 atoms held, in a cell of 1.82 nm² by 25 Å, with a dipole correction. Its k-mesh is 2×2 shifted for structures and 2×2 shifted for energies, which are extrapolated from a Gaussian smearing of 0.2 eV. Each energy had a search for lower electronic states. rev-vdW-DF2's also tested for a magnet, and the other methods have spin only where it found one. In a bond or a structure the slab's atoms are marked (s) and the layer's (l), and z is from the slab's highest atom under the layer alone. Atoms count as bonded within 1.22 times the sum of their covalent radii plus 0.1 Å, and hollows of different stacking aren't told apart. Wavenumbers are with the slab held still, so by the reduced mass the stretch of a bond to one of its atoms is too low, by up to about half where that atom is much the lighter. The layer is held still too, so the stretch of a heavy atom's bond to one of its light atoms can be several times too low. The layer's copies are spectators, and whatever the equation names is added to them. Every structure has that same count, which stay whole on the slab but are arranged anew, and its energy is taken against the layer alone, as its own search arranged it, which needn't be the lowest way. What is added can squeeze the spectators into the rest of a small cell, which can cost more than on a wide face at this coverage. Only a metal atom that is added, bare or in a complex, may bond to spectators, and not if one of its ligands is their like. Any other bond to one counts as another species, and so as another step. Whether such a layer would form, or last at a process's temperature, isn't tested here.", "the_layer_alone_in_rev-vdW-DF2": {"copies_by_their_bonds": {"no bond to the slab": 3}}, "known_errors": ["Against 9 binding energies of H, O and small molecules on Ru, Rh and Ir, derived from measurements, the mean absolute error was 0.33 eV (29% of the mean size) in rev-vdW-DF2, 0.49 (43%) in r²SCAN+rVV10, 0.33 (29%) in optB88-vdW and 0.29 (25%) in RPBE. In rev-vdW-DF2, all of them were too strong. RPBE's error is mostly that of NH₃ and two alkanes, which it binds too weakly or not at all. In rev-vdW-DF2, 7 differences between them of over 0.2 eV (0.61 on average) were 25% off, and 100% had the right sign. So rev-vdW-DF2 missed our pass mark (0.2 eV and 25%, with differences under 50% off and 85% right in sign). Trends between faces are barely tested. No measured case had a halogen, a precursor or a large ligand, or was on Mo or a compound.", "That check is of clean faces. Among spectators only two values were checked, water's binding among O on Ru and CO's barrier to burning among O on Rh (with 0.44 of a layer, against the measured 0.5), and the mean absolute error was 0.18 eV (20% of the mean size) in rev-vdW-DF2, 0.33 (37%) in r²SCAN+rVV10, 0.18 (21%) in optB88-vdW and 0.27 (30%) in RPBE. These are too few for a pass.", "A lower arrangement may exist. A fragment that is no step's reactant has seldom had such a start.", "Of 161 random states and tops on covered faces, a search twice as long from another seed found one lower by over 0.1 eV for 29 (18%), by 1.12 eV at most, and only a higher one for 25. It found one for 1 of the 2 that had none.", "In 14 random cases with no spin in the narrower cells, VASP's r²SCAN+rVV10 gave the saddles' heights over their two ends within 0.008 eV of this program's on average (1.0% of their mean size), and 0.04 eV at worst."], "search": "The learned potential PET-MAD relaxed 72 starts, and then 32 changes to the lowest. Some were set aside, as it broke up (10 starts); it bonded to a spectator (7 starts). Another learned potential relaxed the lowest again. DFT relaxed 4 of the proposed structures.", "reaction": "SiH4(g) + HI(g) → SiH2I* + 1.5 H2(g)", "its_energy_eV": {"covered": {"rev-vdW-DF2": -1.64, "r²SCAN+rVV10": -1.59, "optB88-vdW": -1.66, "RPBE": -0.84, "range": "0.82 eV, 57% of their mean size (0.07 eV without RPBE)", "signs": "agree"}, "clean": {"rev-vdW-DF2": -1.49, "r²SCAN+rVV10": -1.47, "optB88-vdW": -1.46, "RPBE": -0.79}}, "rise_from_the_clean_face_eV": {"rev-vdW-DF2": -0.15, "r²SCAN+rVV10": -0.12, "optB88-vdW": -0.2, "RPBE": -0.04, "range": "0.16 eV, 125% of their mean size (0.08 eV without RPBE)", "signs": "agree"}, "in_rev-vdW-DF2": {"bonded": "Si to 1 Si and 1 Ti; I to 1 Si", "bonded_on_the_clean_face": "Si to 1 Si and 1 Ti; I to 1 Si", "bonds_to_the_slab_Å": {"Si1–Ti(s)": [2.59], "Si1–Si(s)": [2.74], "I4–Si(s)": [3.07]}, "own_bonds_Å": {"Si1–H2": 1.51, "Si1–H3": 1.51, "Si1–I4": 2.68}, "bader_charge_e": -0.41, "bader_charges_e": {"Si1": 1.34, "H2": -0.65, "H3": -0.65, "I4": -0.46}, "work_function_eV": {"the_layer_alone": 4.35, "with_it": 4.64}, "wavenumbers_cm-1": "23 39 69 98 202 243 400 633 694 883 2038 2056", "to_the_nearest_spectators_Å": ["I4–H(l) 3.42", "I4–H(l) 3.44", "H2–H(l) 3.53"], "structure_Å": "Si1 0.00 0.00 1.56; H2 -0.51 1.13 2.42; H3 -0.53 -1.25 2.22; I4 2.41 0.03 2.75; Ti(s) 0.09 0.47 -0.99; Si(s) -2.23 -0.03 -0.03; Si(s) 2.30 1.50 0.05; H(l) 3.88 3.11 2.56; H(l) 5.62 -1.12 3.15; H(l) -3.28 3.04 3.46"}, "notes": ["Some of the clean face's values are from a cell of another width."], "run_times": ["a search for a fragment's layers with the learned potential PET-MAD (192 atoms): 5,663 s on 16 vCPUs (AMD EPYC).", "anneals by molecular dynamics, and relaxations with a learned potential, and not DFT (132 atoms): 143 s on one shared H100.", "relaxations with a learned potential, and not DFT, 2 runs (132 to 136 atoms): 2 to 3 s each on one shared H100.", "rev-vdW-DF2 relaxation of a slab in our DFT code, 8 runs (132 to 136 atoms): 180 to 1,027 s each on 16 vCPUs (AMD EPYC, Intel Xeon).", "rev-vdW-DF2 single point on a slab in our DFT code, with a search for lower electronic states, 4 runs (132 to 136 atoms): 32 to 344 s each on 16 vCPUs (AMD EPYC).", "a search for a fragment's poses with the learned potential PET-MAD (100 atoms): 158 s on 16 vCPUs (AMD EPYC).", "a search for a fragment's poses among spectators with the learned potential PET-MAD (136 atoms): 795 s on 16 vCPUs (Intel Xeon).", "r²SCAN+rVV10 single point on a slab in our DFT code, with a search for lower electronic states, 2 runs (132 to 136 atoms): 151 to 161 s each on 16 vCPUs (AMD EPYC, Intel Xeon).", "optB88-vdW single point on a slab in our DFT code, with a search for lower electronic states, 2 runs (132 to 136 atoms): 49 to 52 s each on 16 vCPUs (AMD EPYC).", "RPBE single point on a slab in our DFT code, with a search for lower electronic states, 2 runs (132 to 136 atoms): 50 to 59 s each on 16 vCPUs (AMD EPYC, Intel Xeon).", "rev-vdW-DF2 force constants of an adsorbate by finite differences in our DFT code (136 atoms): 712 s on 16 vCPUs (AMD EPYC)."]}